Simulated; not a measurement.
{"formula": "Rh3S4", "space_group": "Fd-3m", "property": "plasma frequency and Fermi velocity", "method": {"name": "r²SCAN", "program": "The DFT code and BoltzTraP2 26.3.1", "known_error": "In our tests on 28 metals, its plasma frequencies missed the measured ones by 13% in the median and were mostly too high, most of all in the magnets Fe and FeSn, at 1.7 and 2.6 times the measured."}, "notes": ["BoltzTraP2 interpolated the bands from 1330 irreducible k-points. The sums over the Fermi surface are at 300 K, without spin–orbit coupling. The plasma frequency is Drude's, unscreened. All electrons are taken to have one mean free path λ, which isn't calculated. Correlations that make electrons heavier are left out.", "These are the figures of the magnetic order that is given, and can change much with that order."], "caution": "The crystal's structure or ground state is in some doubt; see the notes after the results.", "structure": {"origin_choice": 2, "cell": {"a": 9.808}, "sites": [["Rh", "8a", 0.125, 0.125, 0.125], ["Rh", "16d", 0.5, 0.5, 0.5], ["S", "32e", 0.2583, 0.2583, 0.2583]], "relaxed_in": "r²SCAN", "starting_structure": "a guess, made by putting other elements into another crystal's structure, and relaxing or resizing it with learned potentials"}, "values": {"plasma_frequency_eV": 1.5, "rms_fermi_velocity_1e5_m_per_s": 2.42, "resistivity_times_mean_free_path_1e-16_ohm_m2": 58.6}, "ground_state": {"method": "r²SCAN", "program": "dft", "energy_above_hull_meV_per_atom": 72, "magnetic_order": "antiferromagnetic", "kind_of_order_is_decided_in_this_method": false}, "notes_on_the_results": {"notes": ["On their own k-mesh, these sums have 0.25 states per eV and atom at the Fermi level.", "The remaining notes are on the crystal's structure and ground state.", "The crystal lies 72 meV per atom above another structure of this formula, one from the Materials Project in space group C2/m.", "The magnetic order is undecided, since the lowest states are too close to rank with confidence. Only some starts reach its moments, and DFT often gives such a metal moments that the real one lacks, so this one's may not be real.", "Relaxing the crystal in its magnetic order failed or led to another order, so its structure is not its own minimum."]}, "run_times": {"this_property": ["r²SCAN single point with band energies, 13 runs (14 atoms, 7×7×7 k-mesh, spin-polarised): from 17 s (bands at 20 k-points) to 1.7 min (bands at 320 k-points) on 16 vCPUs (Intel Xeon), summing to 13 min.", "BoltzTraP2, band interpolation and Boltzmann transport, 6 runs (14 atoms, 14 bands): from 4 s (20 irreducible k-points) to 32 s (1,330 irreducible k-points) on 4 vCPUs (AMD EPYC), summing to 62 s.", "Together these used 3.5 vCPU-hours."]}}